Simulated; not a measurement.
{"formula": "Sr8RhAu2In", "space_group": "P2/m", "property": "plasma frequency and Fermi velocity", "method": {"name": "r²SCAN", "program": "The DFT code and BoltzTraP2 26.3.1", "known_error": "In our tests on 28 metals, its plasma frequencies missed the measured ones by 13% in the median and were mostly too high, most of all in the magnets Fe and FeSn, at 1.7 and 2.6 times the measured."}, "notes": ["BoltzTraP2 interpolated the bands from 2282 irreducible k-points. The sums over the Fermi surface are at 300 K, without spin–orbit coupling. The plasma frequency is Drude's, unscreened. All electrons are taken to have one mean free path λ, which isn't calculated. Correlations that make electrons heavier are left out."], "values": {"plasma_frequency_eV": 2.0, "rms_fermi_velocity_1e5_m_per_s": 3.1, "resistivity_times_mean_free_path_1e-16_ohm_m2": 41.6, "lowest_plasma_frequency_eV": 1.9, "highest_plasma_frequency_eV": 2.06, "resistivity_times_mean_free_path_along_best_axis_1e-16_ohm_m2": 37.6, "resistivity_times_mean_free_path_along_worst_axis_1e-16_ohm_m2": 45.7}, "structure": {"cell": {"a": 7.269, "b": 9.459, "c": 7.395, "beta": 91.54}, "sites": [["Sr", "2m", 0.2576, 0, 0.6861], ["Sr", "2n", 0.2795, 0.5, 0.658], ["Sr", "4o", 0.2239, 0.2219, 0.1701], ["Rh", "1a", 0, 0, 0], ["Au", "2l", 0.5, 0.2424, 0.5], ["In", "1b", 0, 0.5, 0]], "relaxed_in": "r²SCAN", "starting_structure": "a calculated one from the Alexandria database"}, "ground_state": {"method": "r²SCAN", "program": "dft", "energy_above_hull_meV_per_atom": 84, "magnetic_order": "none"}, "notes_on_the_results": {"notes": ["The plasma frequency is 2.06 eV at 20° from [101], 2.02 along b and 1.90 at 21° from [10−1], with a root mean square of 2.00. On their own k-mesh, these sums have 0.68 states per eV and atom at the Fermi level.", "The resistivity times λ is 37.6 × 10⁻¹⁶ Ω m² at 16° from [101], 42.3 along b and 45.7 at 17° from [10−1], with a harmonic mean of 41.6."]}, "run_times": {"this_property": ["r²SCAN single point with band energies, 10 runs (12 atoms, 96 k-points): from 16 s (bands at 129 k-points) to 2.4 min (bands at 1,141 k-points) on 16 vCPUs, summing to 7.1 min.", "BoltzTraP2, band interpolation and Boltzmann transport, 5 runs (12 atoms, 7 bands): from 3 s (52 irreducible k-points) to 33 s (2,282 irreducible k-points) on 4 vCPUs (AMD EPYC), summing to 49 s.", "Together these used 2.0 vCPU-hours."]}}